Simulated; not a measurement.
{"what": "the O 1s XPS line, atom by atom", "series": ["the O 1s line in this stack, by the atom's bonds and depth, with typical atoms of the commonest and the most unlike bondings", "the core lines of amorphous SiO₂ between electrodes, by the electrode", "the O 1s line of O in each bonding at an interface, from that of the amorphous SiO₂ there, by the stack"], "stack": "amorphous SiO₂ between TiN(001) electrodes with 1.7 more O per nm²", "model": "The clean cell has 266 atoms and an area of 116 Å², with sides of 10.8 and 10.8 Å. It repeats the electrode and the oxide with no vacuum, so it's a shorted capacitor with two interfaces, whose outer planes of metal are 20.8 Å apart. The electrode is 5 atomic planes of rock-salt TiN(001). It has r²SCAN's lattice. The oxide has 2 O atoms beyond its formula for each interface. The learned potential PET-MAD melted the oxide and cooled it over 19 ps to its bulk's density, with springs that kept the electrode whole, the silica fully bonded and the layers from mixing. r²SCAN took the lowest of 2 such stacks, tried 14 local disturbances on it (none of the last round lowered it by over 0.06 eV), and relaxed its atoms and period. It is one model, and a real interface has many structures. A barrier comes from a straight line through the oxide's inner potentials, extended towards the metal, though in a glass they can bend. ", "method": "XPS binding energies by ΔSCF in VASP 6.6.1, with plane waves to 420 eV and PAW potentials, in the meta-GGA r²SCAN, the meta-GGA LAK and the GGA PBEsol, each self-consistent. A binding energy is the total energy with one core electron taken from one atom, less the ground state's, with the atoms held. The valence electrons relax about the hole. The hole is spherical and has no spin, and the other core electrons are frozen, so there are no multiplets, spin–orbit splittings, satellites or widths. The structures were relaxed beforehand in our DFT code's r²SCAN. The runs have the one k-point (¼, ¼, 0), 0.2 eV of Gaussian smearing and no spin. The electron goes to the Fermi level, so the cell stays neutral. The hole's periodic images are removed by this study's own model of a Gaussian charge between grounded plates, with the oxide's calculated optical permittivity. The metal's electrons screen the hole, partly on its own atom, whose gain is counted in the bands within about 1 eV of the Fermi level. Holes are made only in the metal and within about 5.5 Å of it, since in so small a cell a further one and its images can pull the oxide's conduction band down to the Fermi level. The PAW files are N, O, Si_GW and Ti_sv. Where mixing didn't settle, a run went on by direct minimisation, and any error from FEXCP is that first try's.", "known_errors": "Against measurements, this study's HSE06 values (r²SCAN's at metals) were off on average by 0.32 eV (28.4%) in 55 shifts of atoms at interfaces or defects (with the right sign in 50 of the 51 of 0.3 eV or more), 0.33 eV (12.1%) in 16 shifts between layers (with the right sign in 16 of the 16 of 0.3 eV or more) and 0.42 eV (42% of a typical shift of 1 eV) in 38 lines counted from another element's or from a metal's Fermi level. Our marks are 25% with nine right signs in ten for each of the first two groups, and 0.5 eV for the third. By those, the first misses. Without GeO₂'s values, whose miss led us to change Ge's PAW file, the first group was 0.29 eV (26.6%) off, and the first misses. 49 more measured values have no calculated one. A measured peak's assignment to a bonding is itself often inferred, and some were measured on another shell, as Ga's and Ge's 3d. Of the shifts in the first two groups, O's 12 were 0.50 eV (32.1%) off. As a test of the frozen core, HSE06's shifts between gas molecules were set against all-electron ΔSCF in PySCF: O 1s was, on average over 15 shifts, 0.02 eV (1%) off. The oxide's binding energies include this model's interface dipole, and are probably too high: against 18 measurements, such stacks' barriers for electrons in our DFT code's HSE06 were 0.8 eV off on average (25%) with oxidised interfaces and 1.3 eV (42%) with stoichiometric ones, mostly too low. In r²SCAN, in two stacks on Ru, a 4 × 4 mesh of k-points lowered the metal's line by 0.12 to 0.13 eV, which can be most of a metal atom's shift, and six of the oxide's by up to 0.06 eV (6% of a shift of 1 eV). In four stacks, twice the area moved eight of the oxide's lines by −0.07 to +0.12 eV. It raised most those whose hole draws part of an electron into the oxide, as happens where the barrier is low. ", "conventions": "A shift is positive where the binding energy is higher, and counts from a layer's mean line in the clean stack: O 1s from that of the amorphous SiO₂. A mean line is that of the layer's regular inner atoms, with their mean initial state and the mean screening of up to three of them. In the oxide they are those 3 to 5.5 Å from the metal, which screens them more than it would a thick film, and so unevenly that this zero is uncertain by a few tenths of an eV. A shift's initial-state part is that of the core's Kohn–Sham level in the ground state, and its final-state part is the rest, which comes from how the hole is screened. Each binding energy is calculated as a difference from the same line in a gas, and put on an absolute scale by the measured O 1s at 539.9 eV in H₂O (as given in Huang, J. Chem. Theory Comput., 20, 7990, 2024). A shift uses no measured value. Bader charges are our DFT code's, in r²SCAN, without the hole. Atoms keep their numbers in the clean stack. A depth counts from the plane that divides two layers, which an interface's own atoms can lie on either side of.", "mean_lines": [{"line": "O 1s", "layer": "amorphous SiO₂", "inner_atoms": 26, "of_which_a_hole_counts_in_the_mean": 3, "shift_eV": "the zero", "O 1s binding energy from the Fermi level, eV": {"r²SCAN": 532.74, "LAK": 532.86, "PBEsol": 532.63}, "standard_deviation_of_their_initial_state_shifts_in_PBEsol_eV": 0.2, "part of the line that is screening by the other layers, in the continuum model, eV": -0.71}], "atoms_with_a_hole": [{"atom": "O151", "place": "1.9 Å into the amorphous SiO₂ from the electrode's outer plane at interface 1", "bonds_angstrom": {"Si216": 1.597, "Ti109": 1.88}, "bond_angles_degrees": [142], "bader_charge": -1.48, "O 1s shift, eV": {"r²SCAN": -2.22, "LAK": -2.25, "PBEsol": -2.1}, "parts_of_PBEsol's_shift_eV": {"initial_state": -0.83, "final_state": -1.27}, "O 1s binding energy from the Fermi level, eV": {"r²SCAN": 530.52, "LAK": 530.61, "PBEsol": 530.53}, "its_gain_of_electrons_with_the_hole_in_r²SCAN": -0.02}, {"atom": "O209", "place": "2.4 Å into the amorphous SiO₂ from the electrode's outer plane at interface 1", "bonds_angstrom": {"Si164": 1.638, "Si251": 1.677, "Ti130": 2.487}, "bond_angles_degrees": [119, 120, 121], "bader_charge": -1.68, "O 1s shift, eV": {"r²SCAN": 0.69, "LAK": 0.72, "PBEsol": 0.66}, "parts_of_PBEsol's_shift_eV": {"initial_state": 0.91, "final_state": -0.25}, "O 1s binding energy from the Fermi level, eV": {"r²SCAN": 533.43, "LAK": 533.58, "PBEsol": 533.29}, "its_gain_of_electrons_with_the_hole_in_r²SCAN": 0.0}, {"atom": "O165", "place": "3.6 Å into the amorphous SiO₂ from the electrode's outer plane at interface 1", "bonds_angstrom": {"Si251": 1.603, "Si216": 1.627}, "bond_angles_degrees": [135], "bader_charge": -1.67, "O 1s shift, eV": {"r²SCAN": 0.23, "LAK": 0.24, "PBEsol": 0.23}, "parts_of_PBEsol's_shift_eV": {"initial_state": 0.23, "final_state": 0.0}, "O 1s binding energy from the Fermi level, eV": {"r²SCAN": 532.97, "LAK": 533.1, "PBEsol": 532.86}, "its_gain_of_electrons_with_the_hole_in_r²SCAN": 0.0}, {"atom": "O243", "place": "4.2 Å into the amorphous SiO₂ from the electrode's outer plane at interface 2", "bonds_angstrom": {"Si141": 1.638, "Si220": 1.666}, "bond_angles_degrees": [94], "bader_charge": -1.66, "O 1s shift, eV": {"r²SCAN": -0.22, "LAK": -0.21, "PBEsol": -0.21}, "parts_of_PBEsol's_shift_eV": {"initial_state": -0.12, "final_state": -0.09}, "O 1s binding energy from the Fermi level, eV": {"r²SCAN": 532.52, "LAK": 532.65, "PBEsol": 532.42}, "its_gain_of_electrons_with_the_hole_in_r²SCAN": 0.0}, {"atom": "O131", "place": "3.5 Å into the amorphous SiO₂ from the electrode's outer plane at interface 2", "bonds_angstrom": {"Si223": 1.625, "Si254": 1.64}, "bond_angles_degrees": [142], "bader_charge": -1.68, "O 1s shift, eV": {"r²SCAN": 0.1, "LAK": 0.08, "PBEsol": 0.11}, "parts_of_PBEsol's_shift_eV": {"initial_state": 0.02, "final_state": 0.09}, "O 1s binding energy from the Fermi level, eV": {"r²SCAN": 532.84, "LAK": 532.93, "PBEsol": 532.74}, "its_gain_of_electrons_with_the_hole_in_r²SCAN": 0.0}, {"atom": "O244", "place": "2.1 Å into the amorphous SiO₂ from the electrode's outer plane at interface 2", "bonds_angstrom": {"Si220": 1.705, "Si141": 1.705, "Ti25": 2.188}, "bond_angles_degrees": [90, 113, 153], "bader_charge": -1.66, "O 1s shift, eV": {"r²SCAN": -0.01, "LAK": 0.01, "PBEsol": -0.02}, "parts_of_PBEsol's_shift_eV": {"initial_state": 0.53, "final_state": -0.55}, "O 1s binding energy from the Fermi level, eV": {"r²SCAN": 532.73, "LAK": 532.87, "PBEsol": 532.61}, "its_gain_of_electrons_with_the_hole_in_r²SCAN": 0.0}], "agreement_of_the_functionals_on_those_shifts": {"margin": 0.1, "all methods": {"on_each_atom's_sign": {"agree": 4, "disagree": 0, "too_close_to_tell": 2}, "on_each_pair's_order": {"agree": 14, "disagree": 0, "too_close_to_tell": 1}}, "LAK against r²SCAN": {"on_each_atom's_sign": {"agree": 4, "disagree": 0, "too_close_to_tell": 2}, "on_each_pair's_order": {"agree": 14, "disagree": 0, "too_close_to_tell": 1}, "mean_difference": 0.00333, "mean_absolute_difference_as_percent_of_the_mean_size": 3.5, "mean_absolute_difference_in_changes_between_atoms_as_percent_of_their_mean_size": 2.6}, "PBEsol against r²SCAN": {"on_each_atom's_sign": {"agree": 4, "disagree": 0, "too_close_to_tell": 2}, "on_each_pair's_order": {"agree": 15, "disagree": 0}, "mean_difference": 0.0167, "mean_absolute_difference_as_percent_of_the_mean_size": 5.2, "mean_absolute_difference_in_changes_between_atoms_as_percent_of_their_mean_size": 5.1}}, "PBEsol's initial-state shifts of all the O atoms, with no hole": [{"layer": "amorphous SiO₂", "bonded_to": "two Si", "atoms": 74, "mean_eV": 0.01, "range_eV": [-0.5, 0.38]}, {"layer": "amorphous SiO₂", "bonded_to": "two Si and one Ti", "atoms": 8, "mean_eV": 0.65, "range_eV": [0.39, 1.22]}, {"layer": "amorphous SiO₂", "bonded_to": "one Si and one Ti", "atoms": 10, "mean_eV": -0.71, "range_eV": [-0.88, -0.47]}], "median minutes for one hole on 32 CPUs, with each functional starting from the last one's orbitals": {"PBEsol": 10.6, "r²SCAN": 5.4, "LAK": 4.9}, "run_times": ["single points of the ground state in VASP, in PBEsol, then r²SCAN, then LAK (266 atoms): 2,598 s on 32 vCPUs (AMD EPYC).", "single points with a core hole in VASP, in PBEsol, then r²SCAN, then LAK, 6 runs (266 atoms): 1,004 to 2,036 s each on 32 vCPUs (AMD EPYC, Intel Xeon)."]}